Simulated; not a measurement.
{"formula": "Hg3BeS4", "space_group": "I-42m", "property": "band gap", "method": {"name": "HSE06, without phonons or spin–orbit coupling, but for the values that name the coupling", "program": "dft", "known_error": "In our tests on 150 semiconductors to which it gave 1 to 4 eV, HSE06 missed the measured gap by 0.3 eV on average, and was up to about 1 eV too narrow in ionic ones."}, "notes": ["The change that spin–orbit coupling makes to the gap is from HSE06 made self-consistent with it."], "structure": {"cell": {"a": 5.661, "c": 11.19}, "sites": [["Hg", "2a", 0, 0, 0], ["Hg", "4d", 0, 0.5, 0.25], ["Be", "2b", 0, 0, 0.5], ["S", "8i", 0.2164, 0.2164, 0.39]], "relaxed_in": "r²SCAN", "starting_structure": "a calculated one from the Open Quantum Materials Database"}, "values": {"band_gap_eV": 1.38, "gap_type": "direct", "valence_top_at": "Γ", "conduction_bottom_at": "Γ", "least_direct_gap_eV": 1.38, "band_gap_with_spin_orbit_eV": 1.37, "least_direct_gap_with_spin_orbit_eV": 1.37}, "ground_state": {"method": "r²SCAN", "program": "dft", "energy_above_hull_meV_per_atom": 50, "band_gap_eV": 0.79, "band_gap_with_spin_orbit_eV": 0.78, "magnetic_order": "none"}, "run_times": {"this_property": ["HSE06 single point with band energies (8 atoms, 75 k-points, bands at 5 k-points): 27 s on 16 vCPUs (AMD EPYC).", "HSE06 single point (8 atoms, 3×3×3 k-mesh): 9 s on 16 vCPUs (AMD EPYC).", "HSE06+SOC single point (8 atoms, 3×3×3 k-mesh): 24 s on 16 vCPUs (AMD EPYC).", "Together these used 16 vCPU-minutes."]}}